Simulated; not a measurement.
{"formula": "SrCaCu2As2", "space_group": "P-3m1", "property": "band gap under pressure", "method": {"name": "r²SCAN, from cells of slightly less and more volume with the shape and atoms relaxed, at 0 K", "program": "dft", "known_error": "In our tests of r²SCAN on nine mostly stiff crystals without moments, the gap's dE/d ln V was on average 1.0 eV from the measured one and its dE/dP 7 meV per GPa, though a soft crystal's error per GPa can be many times that."}, "caution": "Some of these results are doubtful; see the notes after them.", "values": {"gap_slope_with_pressure_meV_per_GPa": -2.3, "gap_slope_with_log_volume_eV": 0.15, "least_direct_gap_slope_with_log_volume_eV": -4.77, "hydrostatic_bulk_modulus_GPa": 64.5}, "structure": {"cell": {"a": 4.203, "c": 8.244}, "sites": [["Sr", "1a", 0, 0, 0], ["Ca", "1b", 0, 0, 0.5], ["Cu", "2d", "1/3", "2/3", 0.2657], ["As", "2d", "1/3", "2/3", 0.7387]], "relaxed_in": "r²SCAN", "starting_structure": "a calculated one from the Open Quantum Materials Database"}, "ground_state": {"method": "r²SCAN", "program": "dft", "energy_above_hull_meV_per_atom": 0, "band_gap_eV": 0.12, "magnetic_order": "none"}, "notes_on_the_results": {"notes": ["With 1% less and more volume (steps of 0.01 in ln V), and the shape and atoms relaxed, the pressure changes by +0.66 and −0.63 GPa, which is a bulk modulus of 64.5 GPa. Each 1% of volume changes a by 0.23% and c by 0.53%.", "The r²SCAN gap changes by −2 meV when squeezed and by +1 meV when stretched, so dE/d ln V is 0.15 eV and dE/dP is −2.3 meV per GPa.", "The least direct gap changes by +47 meV when squeezed and by −48 meV when stretched, so its dE/d ln V is −4.77 eV and its dE/dP is 73.8 meV per GPa.", "A slope of under 1 eV in the volume is within the method's error, so even its sign is unsure.", "The remaining notes are on the crystal's structure and ground state.", "In r²SCAN, a gap as narrow as this crystal's is often half the real one, or less."]}, "run_times": {"this_property": ["r²SCAN relaxation in a fixed cell, 5 runs (6 atoms, 375 k-points): from 8 s (1 step) to 16 s (4 steps) on 4 vCPUs (AMD EPYC), summing to 56 s.", "r²SCAN single point with band energies, 3 runs (6 atoms, 243 k-points, bands at 141 k-points): 15 to 16 s each on 4 vCPUs (AMD EPYC), summing to 46 s.", "Together these used 6.8 vCPU-minutes."]}}